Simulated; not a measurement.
{"reaction": "SiCl3(NiPr2) → SiCl3 + NiPr2", "what": "Loss of NiPr2 from trichloro(diisopropylamino)silane as a radical, in the gas", "ligands": {"NiPr2": "diisopropylamido"}, "about": "Each species is calculated as one uncharged molecule in vacuum, in its lowest form found, whatever its form in a real solid, liquid or vapour. Molecules are chosen to fill series, and some have never been made.", "series": ["Loss of NiPr2 from MCl3(NiPr2) as a radical, in the gas", "Loss of X from SiCl3X as a radical, in the gas", "Loss of NiPr2 from Si(NiPr2)Z3 as a radical, in the gas"], "method": {"program": "Our DFT code, in Gaussian basis sets, with all electrons and scalar relativity (X2C).", "structures": "Shapes, conformers and spins were searched with the learned potential OrbMol-v2. The lowest few of each spin were then relaxed in PBE0-D3(BJ), which also gave the harmonic vibrations. That used x2c-TZVPPall on C and H, and the energies' basis on other atoms.", "energies": "Single points on those structures, each with a search for lower electronic states, in x2c-TZVPPall (quadruple zeta from K on) with added diffuse functions, and with no counterpoise correction. Open shells are unrestricted, and so is a singlet where that lowers it. Each species has the spin that is lowest in ωB97M-V, which is the main method. ωB97M(2) is a double hybrid.", "CCSD(T)": "On restricted Hartree–Fock orbitals, in x2c-TZVPPall, plus MP2's change on going to x2c-QZVPPall with added diffuse functions. Hf to Hg instead have cc-pwCVTZ-PP and cc-pwCVQZ-PP, with core potentials. The valence is correlated, with any shells just under it, and the rest is frozen. It isn't extrapolated to a complete basis.", "ωB97M-V in PySCF": "A repeat in a second code, PySCF, on the same structures, in def2-TZVPPD, which has core potentials beyond Kr and otherwise no relativity.", "thermal_terms": "An ideal gas at 1 bar, of rigid rotors with PBE0-D3(BJ)'s unscaled harmonic vibrations. The entropy of modes under about 100 cm⁻¹ is damped by Grimme's formula. Only one conformer counts, so entropies and free energies of floppy molecules are rough. All the methods share these terms, and the spin–orbit shift.", "charges_and_bond_orders": "Intrinsic charges and spin populations come from our DFT code's own form of intrinsic atomic orbitals, and bond orders are Wiberg–Mayer indices in similar orbitals.", "spin_orbit_coupling": "Only degenerate radicals' first-order lowering is counted, from their PBE0 orbitals, or for a free atom from our DFT code's built-in PBE atom."}, "check_against_measurements": "This reaction counts as unchecked, as the check had too few cases like it. On 36 measured main-group bond enthalpies (nearly all to H, halogens or alkyls, and none of them to Ga or In), ωB97M-V is off by a mean of 10 kJ/mol (3.1%), and passes the marks that were set beforehand.", "check_of_the_search": "Of 139 random reactions that were searched again, with 2.5 times the effort and other random starts, 0 of 263 species and 2 of 32 saddles came out over 4 kJ/mol lower. The largest fall in a barrier was 41 kJ/mol (13%). The reaction enthalpies moved by a mean of 0.1 kJ/mol (0.04%). That leaves out 1 whose repeat hadn't ended.", "products_less_reactants": {"enthalpy_at_298_K_kJ_per_mol": {"ωB97M-V": 406.7, "PBE0-D3(BJ)": 378.8, "r²SCAN-D4": 359.2, "ωB97M(2)": 408.4, "CCSD(T)": 403.8, "ωB97M-V in PySCF": 407.2}, "agreement": "The 6 values agree on its sign. They span 49 kJ/mol, or 12% of ωB97M-V's.", "its_parts_kJ_per_mol": {"ωB97M-V electronic energy": 419.5, "spin–orbit shift": 0.0, "PBE0-D3(BJ) zero-point energy": -14.1, "heating to 298 K": 1.3}, "PBE0-D3(BJ)_entropy_at_298_K_J_per_mol_K": 205, "ωB97M-V_Gibbs_energy_at_1_bar_kJ_per_mol": {"298 K": 346, "500 K": 303, "700 K": 261}, "D3(BJ)_dispersion's_part_of_PBE0's_value_kJ_per_mol": 29.3}, "the_broken_bond_in_PBE0-D3(BJ)": {"ligand": "NiPr2", "distances_Å": {"Si–N": 1.68}, "bond_order": 0.91, "relaxed_force_constant_N_per_m": 492, "ligand's_intrinsic_charge_e": -0.28, "ligand's_Bader_charge_e": -0.72, "electronic_energy_to_part_the_unrelaxed_fragments_kJ_per_mol": 417, "their_relaxation_afterwards_kJ_per_mol": {"the rest": -3, "the ligand": -23}}, "ceilings_on_the_rate": {"method": "A rough ceiling, as no path was searched: the equilibrium constant, times the rate at which the two products would rejoin if every collision of hard spheres 5 Å across did so, and at most kT/h. A barrier to rejoining, a change of spin or the need to line up makes the real rate lower, perhaps by powers of ten. It's the forward rate alone, in the high-pressure limit, so a small molecule at a reactor's pressure can be far slower, and a surface far faster. The rates aren't checked against measurements, and an error of 10 kJ/mol changes one 8-fold at 300 °C. The methods share their entropies, whose error can be tenfold too, and isn't in the spread.", "200 °C": {"log10_of_the_rate_per_s": {"ωB97M-V": -24.4, "PBE0-D3(BJ)": -21.3, "r²SCAN-D4": -19.1, "ωB97M(2)": -24.6, "CCSD(T)": -24.1}, "spread_across_methods_in_powers_of_ten": 5.4, "in_ωB97M-V": {"set_by": "the products' parting", "ΔH_kJ_per_mol": 405, "log10_of_the_prefactor_of_exp(−ΔH/RT)_per_s": 20.3}}, "300 °C": {"log10_of_the_rate_per_s": {"ωB97M-V": -16.6, "PBE0-D3(BJ)": -14.0, "r²SCAN-D4": -12.2, "ωB97M(2)": -16.7, "CCSD(T)": -16.3}, "spread_across_methods_in_powers_of_ten": 4.5, "in_ωB97M-V": {"set_by": "the products' parting", "ΔH_kJ_per_mol": 404, "log10_of_the_prefactor_of_exp(−ΔH/RT)_per_s": 20.3}}, "400 °C": {"log10_of_the_rate_per_s": {"ωB97M-V": -11.1, "PBE0-D3(BJ)": -8.9, "r²SCAN-D4": -7.4, "ωB97M(2)": -11.2, "CCSD(T)": -10.9}, "spread_across_methods_in_powers_of_ten": 3.8, "in_ωB97M-V": {"set_by": "the products' parting", "ΔH_kJ_per_mol": 403, "log10_of_the_prefactor_of_exp(−ΔH/RT)_per_s": 20.2}}}, "species": [{"species": "SiCl3(NiPr2)", "name": "trichloro(diisopropylamino)silane", "formula": "C6H14Cl3NSi", "spin": "singlet", "starts_relaxed": {"by the learned potential": 32, "by DFT, until clearly higher": 1}, "in_PBE0-D3(BJ)": {"bonds_to_the_centre": [{"ligand": "Cl", "count": 1, "distances_Å": {"Si–Cl": 2.037}, "bond_order": 0.89, "relaxed_force_constant_N_per_m": 286, "ligand's_intrinsic_charge_e": -0.29}, {"ligand": "Cl", "count": 2, "distances_Å": {"Si–Cl": 2.05}, "bond_order": 0.85, "relaxed_force_constant_N_per_m": 267, "ligand's_intrinsic_charge_e": -0.32}, {"ligand": "NiPr2", "count": 1, "distances_Å": {"Si–N": 1.68}, "bond_order": 0.91, "relaxed_force_constant_N_per_m": 492, "ligand's_intrinsic_charge_e": -0.28}], "angles_degrees": {"Cl–Si–Cl": [105, 107], "Cl–Si–N": [112, 113]}, "centre's_charge_e": {"intrinsic": 1.22, "Bader": 3.01}, "dipole_moment_D": 3.07, "highest_filled_level_eV": -7.0, "orbital_gap_eV": 6.67, "zero_point_energy_kJ_per_mol": 529.9, "entropy_at_298_K_J_per_mol_K": 505, "strongest_harmonic_infrared_bands_[cm⁻¹,km/mol]": [[578, 177], [603, 162], [1032, 98], [1242, 114], [3130, 86]], "atoms_Å": "Si 0.000 0.000 0.000; Cl -1.550 -0.400 -1.259; Cl 1.030 1.587 -0.787; Cl -0.802 0.699 1.752; C -0.341 -3.411 0.177; C 0.912 -2.680 -0.282; C 1.084 -2.718 -1.793; N 1.004 -1.321 0.263; C 2.130 -1.044 1.172; C 3.474 -1.181 0.473; C 2.048 -1.871 2.446; H -1.242 -2.956 -0.237; H -0.420 -3.394 1.264; H -0.312 -4.452 -0.151; H 1.763 -3.215 0.146; H 2.007 -2.217 -2.088; H 0.254 -2.228 -2.301; H 1.127 -3.752 -2.143; H 2.035 0.006 1.471; H 4.281 -0.900 1.151; H 3.657 -2.209 0.152; H 3.517 -0.534 -0.403; H 2.853 -1.594 3.128; H 2.146 -2.939 2.239; H 1.095 -1.705 2.950"}}, {"species": "SiCl3", "name": "silicon trichloride", "formula": "Cl3Si", "spin": "doublet", "⟨S²⟩_in_ωB97M-V": 0.752, "starts_relaxed": {"by the learned potential": 16, "by DFT, until clearly higher": 3}, "in_PBE0-D3(BJ)": {"bonds_to_the_centre": [{"ligand": "Cl", "count": 3, "distances_Å": {"Si–Cl": 2.043}, "bond_order": 0.97, "relaxed_force_constant_N_per_m": 277, "ligand's_intrinsic_charge_e": -0.28}], "angles_degrees": {"Cl–Si–Cl": [109]}, "centre's_charge_e": {"intrinsic": 0.83, "Bader": 2.2}, "centre's_intrinsic_spin_population": 0.73, "dipole_moment_D": 0.56, "highest_filled_level_eV": -7.11, "orbital_gap_eV": 3.62, "zero_point_energy_kJ_per_mol": 13.2, "entropy_at_298_K_J_per_mol_K": 320, "strongest_harmonic_infrared_bands_[cm⁻¹,km/mol]": [[162, 2], [237, 5], [470, 19], [586, 336]], "atoms_Å": "Si 0.000 0.000 0.000; Cl 1.492 -1.090 -0.872; Cl 0.584 1.951 0.158; Cl -0.384 -0.747 1.862"}}, {"species": "NiPr2", "name": "diisopropylaminyl radical", "formula": "C6H14N", "smiles": "CC(C)[N]C(C)C", "spin": "doublet", "⟨S²⟩_in_ωB97M-V": 0.754}], "run_times": ["search over shapes, conformers and spins, with the learned potential OrbMol-v2, 3 runs (4 to 25 atoms): 11 to 349 s each on 4 vCPUs (AMD EPYC).", "PBE0-D3(BJ) relaxations and vibrations, in our DFT code (25 atoms): 222 s on 16 vCPUs (AMD EPYC).", "single points in four functionals, with PBE0's charges and bond orders, in our DFT code (25 atoms): 103 s on 16 vCPUs (AMD EPYC).", "PBE0-D3(BJ) relaxations and vibrations, in our DFT code (4 atoms): 69 s on 4 vCPUs (AMD EPYC).", "single points in four functionals, with PBE0's charges and bond orders, in our DFT code (4 atoms): 15 s on 4 vCPUs (AMD EPYC).", "PBE0-D3(BJ) relaxations and vibrations, in our DFT code (21 atoms): 71 s on 8 vCPUs (AMD EPYC).", "single points in four functionals, with PBE0's charges and bond orders, in our DFT code (21 atoms): 65 s on 8 vCPUs (AMD EPYC).", "CCSD(T) in a triple-zeta basis, and MP2 in a quadruple-zeta one, in our DFT code (25 atoms): 31 s on one H200.", "CCSD(T) in a triple-zeta basis, and MP2 in a quadruple-zeta one, in our DFT code (4 atoms): 19 s on 8 vCPUs (AMD EPYC).", "CCSD(T) in a triple-zeta basis, and MP2 in a quadruple-zeta one, in our DFT code, in which at least one calculation stopped for want of memory (21 atoms): 104 s on 16 vCPUs (AMD EPYC).", "CCSD(T) in a triple-zeta basis, and MP2 in a quadruple-zeta one, in our DFT code (21 atoms): 586 s on 32 vCPUs (AMD EPYC).", "PBE0-D3(BJ) single points of the two unrelaxed fragments, in our DFT code (21 atoms): 13 s on 8 vCPUs (AMD EPYC)."]}